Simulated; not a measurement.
{"material": "amorphous SiO₂/largely crystalline HfO₂ with an oxide layer of 75% Te and 25% Dy", "family": "dipole layers between amorphous silica and largely crystalline hafnia", "design": {"dopant": "Te", "codopant": "Dy", "share": 25}, "added_cations_1e14_per_cm2": {"Dy": 1.81, "Te": 5.44}, "method": "Learned potentials made this structure. NEP89 quenched the two films, and PET-MAD relaxed them, and then, with every mass set to 25 u, melted the middle of the stack at 5000 K, held it at 3200 K for 4.5 ps, cooled it to 1400 K in 9 ps and then to 100 K, and relaxed it. r²SCAN in our DFT code at 500 eV (PAW, Γ point, dipole correction) then relaxed it for up to 12 steps, towards 0.12 eV/Å. Atoms tagged 0 stayed where the potentials put them, and those tagged 2 moved as one body. The undoped stacks' and crystalline oxides' values were calculated beforehand in our DFT code, with the same PAW files. A threshold shift is the vacuum step of a blank, which is the same stack with a layer of HfO₂, less this stack's. The learned potential is poor for open 4f shells, so it melted Y in place of Dy, and only the DFT relaxation tells the two apart. There Dy is trivalent, with its 4f electrons held in the core, so their levels are left out of the gap.", "check_against_measurements": "This method missed its check: for six elements, differences between mean shifts were 0.32 V off, where 0.25 was allowed and predicting no change gives 0.44. That supports a large change's direction, and not its size. The other quantities are unchecked. Measured with Dy alone, in other stacks: about −0.25 V from a 1 nm cap, of which an unknown share reached the interface (Van Elshocht et al., Journal of Vacuum Science and Technology B 27, 209, 2009). No measured shift was compared for Te.", "limits": "There is no silicon channel, gate metal or fixed charge, and the layer was put at the interface by hand. The potentials have no explicit long-range electrostatics. PET-MAD's energies favour large dipoles more than r²SCAN's do, so it probably exaggerates differences between layers. The slab's free faces can set its gap. The melt's height is fixed by an assumed volume for each oxide, which the added thickness mostly repeats.", "note": "This is one small glass. Its step scatters from glass to glass by 0.6 to 1.2 V, depending on the layer, so only the mean of many is a prediction. A state's shares are as our DFT code divides it among the atoms, and another division would give other shares.", "caution": "Some of these results are doubtful; see the notes after them.", "zero_of_the_shifts": "The blank only adds HfO₂ to HfO₂, which should shift nothing, yet its vacuum step lies 0.26 ± 0.05 V from that of the stack with no layer, for an unknown cause. So the zero of these shifts is unsure by about that much, and those from the blank were mostly more negative than the measured ones.", "threshold_shift_of_all_cells_V": {"mean": -0.775, "standard_error": 0.076, "cells": 127, "mean_from_the_stack_with_no_layer": -0.503}, "r2SCAN": {"vacuum_step_hafnia_less_silica_eV": -0.906, "slab_gap_eV": 3.977, "highest_filled_state_shares": {"Si": 0.0, "O": 0.94, "Hf": 0.04, "Te": 0.02, "Dy": 0.0}, "lowest_empty_state_shares": {"Si": 0.01, "O": 0.43, "Hf": 0.06, "Te": 0.51, "Dy": 0.01}, "threshold_shift_V": -1.011, "largest_force_left_eV_per_angstrom": 0.106, "dopants": {"Dy": {"effective_coordination_number": 5.27, "oxygen_bond_angstrom": 2.245, "share_of_its_oxygens_on_Si": 0.0, "share_of_its_oxygens_on_Hf": 0.7}, "Te": {"effective_coordination_number": 3.63, "oxygen_bond_angstrom": 1.952, "share_of_its_oxygens_on_Si": 0.14, "share_of_its_oxygens_on_Hf": 0.68}}, "Si_O_Si_bridges": 46, "oxygens_on_one_Si": 4, "O_O_bonds": 0}, "structure_from_the_learned_potentials": {"cell_angstrom": [10.5, 10.5, 30.0], "elements": "Si Si O O Si O Si O O O O O Si O O O Si O O O O Si O O Si O O O O O Si O O O O O O Si O O Si O O O Si O O O O O O Si O Si O O O Si O Si Si O Si Si Si Si Si O Si O Si O O O O Hf O Hf O O Hf O O Hf Hf Hf O Hf Hf O Hf O O O O O O O O Hf Hf O O O Hf Hf O Hf O O O O O Hf O O Hf Hf O O O Hf O O O O O Hf O O O Hf Hf O O O O Hf Hf Hf O O O O O Te O O O O Te O O O O Te O Dy O Te Dy O Te O Te O O", "tags": "11101100101010010100111100111001100011101110011100100000011110100000011022212222111112112111122221212221221222112112221111211121112221221121212111111111111111111111111", "positions_angstrom": [[9.81, 7.416, 11.763], [9.898, 4.586, 11.428], [9.402, 7.593, 10.209], [8.092, 8.083, 7.9], [0.198, 2.806, 9.222], [8.677, 7.553, 12.924], [3.524, 4.917, 7.925], [3.116, 3.634, 6.981], [2.469, 8.827, 10.554], [4.098, 6.416, 5.433], [4.089, 3.106, 11.478], [0.769, 2.7, 6.004], [2.039, 8.6, 12.107], [2.774, 8.664, 6.403], [2.64, 6.227, 7.566], [7.64, 1.346, 9.854], [5.498, 5.743, 6.066], [0.169, 4.219, 10.039], [1.29, 6.825, 5.478], [4.812, 10.078, 5.997], [5.054, 8.834, 10.124], [4.467, 4.53, 10.791], [0.037, 5.959, 11.976], [3.701, 0.518, 10.906], [6.309, 0.128, 6.192], [5.06, 5.32, 7.572], [4.306, 2.189, 18.728], [4.464, 5.58, 11.998], [3.452, 4.726, 9.537], [6.863, 2.955, 7.635], [2.055, 2.389, 6.96], [5.179, 1.998, 9.402], [2.693, 7.239, 12.676], [10.346, 6.828, 7.819], [1.585, 2.335, 8.519], [8.13, 5.674, 8.913], [2.41, 9.731, 13.17], [7.394, 0.662, 11.327], [6.02, 1.345, 11.872], [6.619, 6.899, 6.01], [10.095, 1.771, 11.964], [10.38, 1.694, 10.362], [6.781, 6.974, 10.738], [3.594, 10.123, 8.432], [2.75, 7.057, 6.172], [8.295, 4.828, 11.32], [5.984, 4.53, 10.19], [7.186, 9.549, 11.388], [6.418, 1.572, 5.432], [9.166, 7.465, 5.578], [8.68, 1.027, 12.241], [3.431, 10.082, 6.826], [10.021, 4.987, 6.067], [7.791, 7.989, 6.292], [2.642, 0.963, 6.462], [6.151, 4.342, 5.458], [6.517, 0.387, 7.777], [4.213, 6.807, 13.033], [0.421, 8.527, 12.102], [3.696, 9.693, 9.97], [4.734, 1.736, 10.948], [9.66, 3.036, 7.988], [7.256, 5.502, 10.277], [9.029, 7.041, 8.739], [10.364, 6.546, 6.208], [6.956, 3.012, 6.002], [6.589, 1.735, 8.662], [8.534, 3.008, 5.605], [9.867, 3.431, 6.413], [10.058, 3.333, 12.434], [6.101, 8.338, 11.253], [7.341, 9.453, 5.739], [5.95, 7.443, 24.562], [8.343, 9.192, 22.554], [3.143, 0.442, 24.509], [1.323, 7.944, 17.889], [5.622, 2.193, 22.75], [9.76, 0.439, 23.04], [5.95, 0.443, 24.562], [3.093, 9.194, 22.552], [5.642, 3.791, 18.227], [5.134, 4.444, 16.296], [1.631, 6.226, 19.022], [2.957, 2.275, 20.394], [8.16, 5.74, 20.381], [7.094, 9.192, 24.139], [3.019, 7.701, 16.966], [3.111, 9.332, 20.488], [4.508, 7.443, 23.035], [2.591, 0.56, 15.231], [0.505, 0.244, 19.274], [4.376, 6.411, 14.582], [4.102, 5.215, 18.456], [5.622, 5.692, 22.75], [3.092, 2.194, 22.552], [0.701, 0.439, 24.565], [3.092, 5.696, 22.553], [6.72, 4.604, 19.626], [8.391, 3.944, 24.514], [2.859, 0.944, 17.19], [1.846, 5.69, 24.14], [5.95, 3.944, 24.563], [0.371, 9.191, 22.752], [3.933, 7.453, 20.8], [7.095, 5.692, 24.14], [1.846, 2.19, 24.14], [7.444, 0.75, 15.508], [7.095, 2.192, 24.14], [0.7, 3.941, 24.568], [3.141, 3.942, 24.508], [7.275, 7.624, 19.588], [1.846, 0.527, 20.798], [8.342, 2.194, 22.555], [8.4, 9.006, 20.467], [7.091, 0.171, 20.21], [3.142, 7.443, 24.511], [9.758, 7.44, 23.04], [4.509, 3.944, 23.036], [1.341, 8.825, 19.723], [4.468, 0.46, 20.836], [10.206, 7.479, 16.816], [3.195, 5.55, 20.268], [0.37, 5.69, 22.753], [6.668, 9.463, 17.618], [9.086, 5.982, 18.622], [9.446, 7.394, 21.014], [0.37, 2.191, 22.755], [5.494, 0.43, 18.88], [1.266, 10.075, 17.449], [4.956, 0.685, 16.728], [0.702, 7.44, 24.565], [1.847, 9.189, 24.139], [9.758, 3.94, 23.041], [6.713, 6.511, 16.826], [8.392, 7.443, 24.514], [8.392, 0.441, 24.512], [4.293, 3.896, 20.915], [8.262, 7.659, 17.694], [4.51, 0.444, 23.037], [3.63, 5.91, 16.444], [5.621, 9.193, 22.749], [9.523, 0.437, 20.875], [8.342, 5.695, 22.555], [1.846, 3.954, 20.347], [0.098, 1.592, 15.382], [6.17, 9.955, 15.822], [9.359, 9.207, 18.725], [5.288, 7.994, 12.627], [9.446, 4.154, 20.71], [2.615, 2.871, 16.456], [1.024, 0.033, 14.38], [9.475, 1.711, 18.724], [10.382, 3.692, 16.836], [3.712, 9.972, 18.628], [7.477, 3.858, 16.724], [9.582, 7.413, 14.775], [8.196, 8.4, 15.616], [0.272, 4.466, 18.904], [6.862, 2.001, 18.456], [6.857, 5.176, 15.498], [8.758, 2.068, 16.637], [1.695, 1.819, 18.701], [8.149, 1.875, 20.167], [8.891, 5.693, 15.119], [1.177, 3.539, 15.456], [0.799, 1.135, 12.81], [1.842, 5.332, 15.984]]}, "structure_after_r2SCAN": {"cell_angstrom": [10.5, 10.5, 30.0], "elements": "Si Si O O Si O Si O O O O O Si O O O Si O O O O Si O O Si O O O O O Si O O O O O O Si O O Si O O O Si O O O O O O Si O Si O O O Si O Si Si O Si Si Si Si Si O Si O Si O O O O Hf O Hf O O Hf O O Hf Hf Hf O Hf Hf O Hf O O O O O O O O Hf Hf O O O Hf Hf O Hf O O O O O Hf O O Hf Hf O O O Hf O O O O O Hf O O O Hf Hf O O O O Hf Hf Hf O O O O O Te O O O O Te O O O O Te O Dy O Te Dy O Te O Te O O", "tags": "11101100101010010100111100111001100011101110011100100000011110100000011022212222111112112111122221212221221222112112221111211121112221221121212111111111111111111111111", "positions_angstrom": [[9.851, 7.445, 11.731], [9.92, 4.599, 11.415], [9.422, 7.616, 10.187], [8.092, 8.083, 7.9], [0.2, 2.811, 9.216], [8.73, 7.604, 12.892], [3.524, 4.917, 7.925], [3.116, 3.634, 6.981], [2.545, 8.802, 10.56], [4.098, 6.416, 5.433], [4.119, 3.113, 11.492], [0.769, 2.7, 6.004], [2.08, 8.617, 12.108], [2.774, 8.664, 6.403], [2.64, 6.227, 7.566], [7.661, 1.367, 9.838], [5.498, 5.743, 6.066], [0.182, 4.227, 10.025], [1.29, 6.825, 5.478], [4.812, 10.078, 5.997], [5.123, 8.854, 10.042], [4.477, 4.535, 10.79], [0.059, 5.977, 11.944], [3.755, 0.502, 10.916], [6.309, 0.128, 6.192], [5.06, 5.32, 7.572], [4.587, 2.421, 18.621], [4.472, 5.608, 11.975], [3.459, 4.718, 9.535], [6.863, 2.955, 7.635], [2.055, 2.389, 6.96], [5.189, 2.002, 9.411], [2.71, 7.251, 12.697], [10.346, 6.828, 7.819], [1.585, 2.335, 8.519], [8.13, 5.674, 8.913], [2.472, 9.751, 13.157], [7.432, 0.68, 11.309], [6.063, 1.361, 11.87], [6.619, 6.899, 6.01], [10.129, 1.778, 11.951], [10.386, 1.699, 10.347], [6.812, 6.98, 10.734], [3.594, 10.123, 8.432], [2.75, 7.057, 6.172], [8.314, 4.825, 11.313], [5.995, 4.532, 10.194], [7.227, 9.568, 11.349], [6.418, 1.572, 5.432], [9.166, 7.465, 5.578], [8.714, 1.035, 12.228], [3.431, 10.082, 6.826], [10.021, 4.987, 6.067], [7.791, 7.989, 6.292], [2.642, 0.963, 6.462], [6.151, 4.342, 5.458], [6.517, 0.387, 7.777], [4.251, 6.855, 12.992], [0.467, 8.553, 12.057], [3.743, 9.69, 9.963], [4.764, 1.74, 10.964], [9.66, 3.036, 7.988], [7.267, 5.502, 10.279], [9.029, 7.041, 8.739], [10.364, 6.546, 6.208], [6.956, 3.012, 6.002], [6.589, 1.735, 8.662], [8.534, 3.008, 5.605], [9.867, 3.431, 6.413], [10.079, 3.342, 12.419], [6.141, 8.364, 11.199], [7.341, 9.453, 5.739], [6.219, 7.68, 24.452], [8.611, 9.429, 22.445], [3.412, 0.68, 24.4], [1.538, 8.162, 17.786], [5.89, 2.43, 22.641], [10.028, 0.676, 22.93], [6.218, 0.68, 24.453], [3.362, 9.431, 22.443], [5.917, 4.015, 18.128], [5.346, 4.65, 16.214], [1.885, 6.453, 18.917], [3.226, 2.508, 20.287], [8.439, 5.967, 20.281], [7.363, 9.429, 24.03], [3.229, 7.907, 16.872], [3.376, 9.561, 20.376], [4.777, 7.68, 22.926], [2.794, 0.749, 15.098], [0.78, 0.474, 19.178], [4.5, 6.51, 14.534], [4.365, 5.427, 18.381], [5.89, 5.929, 22.64], [3.361, 2.431, 22.443], [0.97, 0.677, 24.456], [3.361, 5.933, 22.444], [7.016, 4.82, 19.509], [8.66, 4.181, 24.404], [3.106, 1.147, 17.055], [2.115, 5.927, 24.031], [6.219, 4.181, 24.454], [0.64, 9.428, 22.643], [4.191, 7.688, 20.69], [7.364, 5.929, 24.031], [2.114, 2.428, 24.03], [7.713, 0.929, 15.405], [7.364, 2.429, 24.031], [0.969, 4.178, 24.458], [3.41, 4.18, 24.399], [7.52, 7.847, 19.493], [2.109, 0.755, 20.702], [8.611, 2.431, 22.446], [8.658, 9.222, 20.357], [7.355, 0.395, 20.089], [3.411, 7.68, 24.402], [10.027, 7.678, 22.931], [4.778, 4.181, 22.926], [1.61, 9.059, 19.612], [4.737, 0.691, 20.72], [10.429, 7.703, 16.684], [3.444, 5.782, 20.178], [0.639, 5.928, 22.644], [6.902, 9.678, 17.503], [9.356, 6.213, 18.518], [9.721, 7.625, 20.899], [0.638, 2.428, 22.646], [5.753, 0.662, 18.77], [1.518, 10.289, 17.339], [5.216, 0.911, 16.6], [0.971, 7.678, 24.455], [2.116, 9.426, 24.03], [10.027, 4.177, 22.932], [6.922, 6.688, 16.757], [8.66, 7.68, 24.405], [8.66, 0.678, 24.403], [4.555, 4.13, 20.802], [8.493, 7.865, 17.588], [4.778, 0.681, 22.928], [3.81, 6.088, 16.418], [5.889, 9.431, 22.64], [9.781, 0.663, 20.762], [8.611, 5.932, 22.446], [2.109, 4.175, 20.229], [0.314, 1.771, 15.301], [6.416, 10.171, 15.717], [9.614, 9.414, 18.614], [5.29, 8.055, 12.551], [9.721, 4.39, 20.593], [2.825, 3.062, 16.325], [1.186, 0.163, 14.381], [9.741, 1.946, 18.637], [10.598, 3.869, 16.74], [3.976, 10.203, 18.512], [7.672, 4.043, 16.591], [9.751, 7.568, 14.682], [8.39, 8.582, 15.524], [0.536, 4.691, 18.785], [7.15, 2.212, 18.337], [7.032, 5.385, 15.405], [8.973, 2.277, 16.573], [1.98, 2.025, 18.589], [8.413, 2.092, 20.068], [9.075, 5.874, 15.114], [1.379, 3.742, 15.361], [0.856, 1.136, 12.75], [2.014, 5.506, 15.977]]}, "notes_on_the_results": {"known_limit": "Where our DFT code holds a lanthanide's 4f shell in the core, it uses pslibrary's PAW files with an added f projector. That projector was set by agreement with VASP, so a repeat in VASP isn't wholly independent. "}, "run_times": ["melt and quench of 2 cells with the learned potential PET-MAD, 64 runs (167 atoms): 2,079 to 9,464 s each on 4 vCPUs (AMD EPYC, Intel Xeon).", "r²SCAN relaxation in our DFT code, 127 runs (167 atoms): 166 to 764 s each on 16 vCPUs (AMD EPYC, Intel Xeon).", "HSE06 single point in our DFT code, 4 runs (167 atoms): 463 to 773 s each on 16 vCPUs (AMD EPYC)."]}